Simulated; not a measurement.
{"formula": "TiNbCr4", "space_group": "F-43m", "property": "relaxed structure and formation energy", "method": {"name": "r²SCAN", "program": "dft", "known_error": "On alloys and other crystals with few anions or none in our tests, it missed measured formation enthalpies by 0.05 eV per atom and volumes by 1.5% on average. Its competing phases and elements may have used any of our builds. Put on one zero, their energies agreed within 0.13 meV per atom in nine of ten, but about one magnetic run in fifty ended in another state."}, "notes": ["A learned potential took the relaxation's first steps, and DFT finished it. No distortion of lower symmetry was looked for, except any that an order of spins or orbitals brings, so the crystal may be unstable against one.", "The hull is built from a list of measured and predicted phases of these elements, in the same method. Most of those were relaxed by a learned potential and then loosely by DFT, which in a few left the potential's cell as it was.", "In our tests the cohesive energies of 22 transition metals missed by 0.4 eV per atom on average, and a compound carries its elements' errors in proportion.", "The states at the Fermi level are averaged over about 0.1 eV.", "The formation energy is relative to ω-Ti (lower in r²SCAN than its usual form), bcc Nb and antiferromagnetic bcc Cr.", "Our list of phases has no other structure of this formula, so none was compared.", "The relaxed crystal is itself among the listed phases, one from the Materials Project.", "r²SCAN puts the magnetic metals Cr, Fe and Co too low in energy beside many of their compounds, so one that has been made can seem unstable, most of all where that element is among its competing phases. In our tests, the formation energies of CoSb, Co₂P, Zr₂Co, HfCo₂, FeGe, FeSi and Cr₃Si lay about 0.1 to 0.2 eV per atom above measured ones, but those of Pt's alloys with Cr or Fe (CrPt₃, FePt, FePt₃ and Fe₃Pt) lay about as far below."], "structure": {"cell": {"a": 6.868}, "sites": [["Ti", "4a", 0, 0, 0], ["Nb", "4c", 0.25, 0.25, 0.25], ["Cr", "16e", 0.6251, 0.6251, 0.6251]], "relaxed_in": "r²SCAN", "before_relaxation": {"source": "a calculated one from the Alexandria database", "space_group": "F-43m", "cell": {"a": 6.904}, "sites": [["Ti", "4a", 0, 0, 0], ["Nb", "4c", 0.25, 0.25, 0.25], ["Cr", "16e", 0.6251, 0.6251, 0.6251]]}}, "values": {"formation_energy_eV_per_atom": 0.092, "energy_above_hull_meV_per_atom": 92, "cohesive_energy_eV_per_atom": 4.09, "band_gap_eV": 0.0, "states_at_fermi_level_per_eV_per_atom": 0.55, "unenhanced_sommerfeld_coefficient_mJ_per_K2_per_mol_of_atoms": 1.31, "density_g_per_cm3": 7.15, "volume_Å3_per_atom": 13.5, "magnetic_order": "none", "dimensions_of_bonding": 3, "is_polar": false, "nearest_neighbours_Å": {"Cr–Cr": 2.43, "Nb–Cr": 2.85, "Ti–Cr": 2.85}, "neighbours": {"Ti": "12 Cr at 2.85 Å and 4 Nb at 2.97 Å", "Nb": "12 Cr at 2.85 Å and 4 Ti at 2.97 Å", "Cr": "6 Cr at 2.43 Å, 3 Ti at 2.85 Å and 3 Nb at 2.85 Å [icosahedron]"}, "lowest_mixture_of_other_formulas": [{"formula": "Cr", "share_of_atoms": 0.667}, {"formula": "Nb", "share_of_atoms": 0.167}, {"formula": "Ti", "share_of_atoms": 0.167}], "energy_above_that_mixture_meV_per_atom": 92}, "notes_on_the_results": {"notes": ["No lower state came from starting with parallel or opposed spins."]}, "run_times": {"relaxation_and_ground_state": ["The learned potential PET-OMat, first guess at the structure, which DFT may not use (6 atoms): 12 s on 4 vCPUs (AMD EPYC).", "r²SCAN single point, 18 runs: from 7 s (6 atoms, 432 k-points, light settings) to 67 s (12 atoms, 216 k-points, spin-polarised, light settings) on 4 vCPUs (Intel Xeon), summing to 9.2 min.", "r²SCAN relaxation (6 atoms, 8×8×8 k-mesh, 4 steps): 12 s on 4 vCPUs (Intel Xeon).", "r²SCAN relaxation, 2 runs (12 atoms, 216 k-points, spin-polarised): 78 s (9 steps) and 1.9 min (10 steps) on 16 vCPUs (Intel Xeon).", "r²SCAN single point with band energies (6 atoms, 8×8×8 k-mesh, bands at 108 k-points): 15 s on 4 vCPUs (Intel Xeon).", "Together these used 92 vCPU-minutes."]}}